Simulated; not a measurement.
{"formula": "CaRhSb2", "space_group": "P4/nmm", "property": "plasma frequency and Fermi velocity", "method": {"name": "r²SCAN", "program": "The DFT code and BoltzTraP2 26.3.1", "known_error": "In our tests on 28 metals, its plasma frequencies missed the measured ones by 13% in the median and were mostly too high, most of all in the magnets Fe and FeSn, at 1.7 and 2.6 times the measured."}, "notes": ["BoltzTraP2 interpolated the bands from 12782 irreducible k-points. The sums over the Fermi surface are at 300 K, without spin–orbit coupling. The plasma frequency is Drude's, unscreened. All electrons are taken to have one mean free path λ, which isn't calculated. Correlations that make electrons heavier are left out.", "These are the figures of the magnetic order that is given, and can change much with that order."], "caution": "The crystal's structure or ground state is in some doubt; see the notes after the results.", "values": {"plasma_frequency_eV": 5.24, "rms_fermi_velocity_1e5_m_per_s": 7.12, "resistivity_times_mean_free_path_1e-16_ohm_m2": 15.1, "lowest_plasma_frequency_eV": 1.44, "highest_plasma_frequency_eV": 6.33, "resistivity_times_mean_free_path_along_best_axis_1e-16_ohm_m2": 10.5, "resistivity_times_mean_free_path_along_worst_axis_1e-16_ohm_m2": 112, "spin_polarisation_of_current_percent": -4}, "structure": {"origin_choice": 2, "cell": {"a": 4.361, "c": 10.179}, "sites": [["Ca", "2c", 0.25, 0.25, 0.2534], ["Rh", "2a", 0.75, 0.25, 0], ["Sb", "2b", 0.75, 0.25, 0.5], ["Sb", "2c", 0.25, 0.25, 0.8578]], "relaxed_in": "r²SCAN", "starting_structure": "a calculated one from the Alexandria database"}, "ground_state": {"method": "r²SCAN", "program": "dft", "energy_above_hull_meV_per_atom": 71, "magnetic_order": "ferromagnetic", "kind_of_order_is_decided_in_this_method": false}, "notes_on_the_results": {"notes": ["The plasma frequency is 6.33 eV in the ab plane and 1.44 along c, with a root mean square of 5.24.", "The resistivity times λ is 10.5 × 10⁻¹⁶ Ω m² in the ab plane and 112 along c, with a harmonic mean of 15.1.", "The mean plasma frequency is 3.62 eV for the majority spin and 3.78 eV for the minority spin, which add in squares. In these sums the two spins have 0.31 and 0.19 states per eV and atom, with root-mean-square velocities of 6.27 and 8.29 × 10⁵ m/s. With one relaxation time, the current's spin polarisation is 4%, in favour of the minority spin.", "The remaining notes are on the crystal's structure and ground state.", "The magnetic order is undecided, since the lowest states are too close to rank with confidence. DFT often gives a metal weak moments that the real one lacks, so this one's may not be real."]}, "run_times": {"this_property": ["r²SCAN single point with band energies, 31 runs (8 atoms, 512 k-points, spin-polarised): from 19 s (bands at 50 k-points) to 46 s (bands at 913 k-points) on 16 vCPUs (AMD EPYC), summing to 20 min.", "BoltzTraP2, band interpolation and Boltzmann transport, 5 runs (8 atoms, 10 bands): from 4 s (50 irreducible k-points) to 34 s (1,768 irreducible k-points) on 4 vCPUs (AMD EPYC), summing to 66 s.", "BoltzTraP2, band interpolation and Boltzmann transport, 2 runs (8 atoms, 10 bands): 3.4 min (4,609 irreducible k-points) and 15 min (12,782 irreducible k-points) on 32 vCPUs.", "Together these used 15 vCPU-hours."]}}